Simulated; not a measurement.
{"formula": "C10H16Cu3N10Zn", "space_group": "P-1", "property": "magnetic ground state among collinear orders", "method": {"name": "r²SCAN+rVV10", "program": "dft", "known_error": "On insulators without a U in our tests, it told rightly whether a magnet has a net moment or is an antiferromagnet in 124 of 135, missed measured ordered moments by 0.4 μB on average, and gave an order to 9 of 22 that really have none. Its competing phases and elements may have used any of our builds. Put on one zero, their energies agreed within 0.13 meV per atom in nine of ten, but about one magnetic run in fifty ended in another state."}, "notes": ["The moments are spins alone, and a site's is that within a sphere whose radius is about 0.4 of its atom's shortest bond.", "A label such as Cu1 counts that element's sites, in the structure's order.", "Without a U, the gap in r²SCAN+rVV10 of a compound with moments on an open d shell can be several times too narrow."], "caution": "Some of these results are doubtful; see the notes after them.", "structure": {"cell": {"a": 8.417, "b": 9.877, "c": 10.796, "alpha": 87.14, "beta": 84.4, "gamma": 67.2}, "sites": [["Cu", "1a", 0, 0, 0], ["Cu", "1b", 0, 0, 0.5], ["Cu", "2i", 0.3362, 0.3206, 0.1808], ["Cu", "2i", 0.4578, 0.8427, 0.6655], ["Zn", "2i", 0.2987, 0.4124, 0.7321], ["C", "2i", -0.003, 0.7186, 0.4605], ["C", "2i", 0.0875, 0.6938, 0.9802], ["C", "2i", 0.1002, 0.4214, 0.2423], ["C", "2i", 0.1851, 0.6985, 0.4416], ["C", "2i", 0.2171, 0.7081, 0.0612], ["C", "2i", 0.2213, 0.9397, 0.721], ["C", "2i", 0.3488, 0.3161, 0.0039], ["C", "2i", 0.3952, 0.0983, 0.2323], ["C", "2i", 0.442, 0.2279, 0.494], ["C", "2i", 0.4998, 0.3868, 0.2444], ["N", "2i", 0.048, 0.5181, 0.7321], ["N", "2i", 0.0704, 0.1706, 0.0087], ["N", "2i", 0.0932, 0.156, 0.4555], ["N", "2i", 0.0798, 0.9946, 0.7669], ["N", "2i", 0.1896, 0.842, 0.4013], ["N", "2i", 0.2365, 0.8477, 0.0275], ["N", "2i", 0.3469, 0.0061, 0.2116], ["N", "2i", 0.3388, 0.3232, 0.8967], ["N", "2i", 0.384, 0.286, 0.5888], ["N", "2i", 0.4189, 0.5471, 0.7309], ["H", "2i", -0.0179, 0.6191, 0.4975], ["H", "2i", 0.0619, 0.2531, 0.6277], ["H", "2i", 0.06, 0.596, 0.0053], ["H", "2i", 0.0717, 0.1874, 0.3652], ["H", "2i", 0.1396, 0.6852, 0.8831], ["H", "2i", 0.1444, 0.1591, 0.0808], ["H", "2i", 0.1457, 0.1742, 0.9299], ["H", "2i", 0.1681, 0.7126, 0.1592], ["H", "2i", 0.1528, 0.8696, 0.3132], ["H", "2i", 0.2236, 0.1201, 0.4587], ["H", "2i", 0.2465, 0.6678, 0.5292], ["H", "2i", 0.2566, 0.6122, 0.3744], ["H", "2i", 0.2927, 0.8801, 0.0941], ["H", "2i", 0.31, 0.8423, 0.4017], ["H", "2i", 0.3149, 0.8354, 0.9472], ["H", "2i", 0.3403, 0.6137, 0.0501]], "relaxed_in": "r²SCAN+rVV10", "starting_structure": "a measured one from the Crystallography Open Database"}, "values": {"magnetic_order": "ferromagnetic", "kind_of_order_is_decided_in_this_method": false, "net_moment_μB_per_formula_unit": 1.0, "magnetisation_T": 0.028, "site_moments_μB": {"Cu1": 0.64, "Cu2": 0.62, "N2": 0.03, "N3": 0.03, "N5": 0.04, "N6": 0.03}, "list_of_orders": [{"order": "spins opposed in all of the Cu1–Cu2 pairs at 5.40 Å, none of the Cu1–Cu1 pairs at 8.42 Å and all at 9.88 Å", "energy_meV_per_magnetic_atom": -0.1}, {"order": "spins opposed in half of the Cu1–Cu2 pairs at 5.40 Å, none of the Cu1–Cu1 pairs at 8.42 Å and all at 9.88 Å", "energy_meV_per_magnetic_atom": -0.1}, {"order": "spins opposed in all of the Cu1–Cu2 pairs at 5.40 Å, all of the Cu1–Cu1 pairs at 8.42 Å and all at 9.88 Å", "energy_meV_per_magnetic_atom": -0.1}, {"order": "parallel spins", "energy_meV_per_magnetic_atom": 0}]}, "ground_state": {"method": "r²SCAN+rVV10", "program": "dft", "energy_above_hull_meV_per_atom": 186}, "notes_on_the_results": {"notes": ["By their coarse meshes of k-points, the list's energies can be several meV off.", "The lowest orders that were compared lie within 1 meV per magnetic atom of each other, so in this method the crystal would order only below about 10 K, if at all, unless other pairs of spins couple more strongly.", "Its volume ends 6% smaller than in the measured structure from which it began.", "The magnetic order is undecided, since the lowest states are too close to rank with confidence. One of them has opposed spins and no net moment, and the values are for another.", "No state is clearly lower than this one, of those found from 13 collinear starts. The list's distances and energies, per magnetic atom, are from rougher runs with fewer k-points, on the structure relaxed from parallel spins. With the full k-points, and relaxed only where that promised a gain, the best other state lies 0.1 meV per magnetic atom lower. That is so slight that parallel spins are shown by convention. The list leaves out further states, from −0.1 up. The atoms that count as magnetic here are 1/3 of the Cu."]}}